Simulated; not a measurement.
{"formula": "Zr2Mn3Ir", "space_group": "R-3m", "property": "plasma frequency and Fermi velocity", "method": {"name": "r²SCAN", "program": "The DFT code and BoltzTraP2 26.3.1", "known_error": "In our tests on 28 metals, its plasma frequencies missed the measured ones by 13% in the median and were mostly too high, most of all in the magnets Fe and FeSn, at 1.7 and 2.6 times the measured."}, "notes": ["BoltzTraP2 interpolated the bands from 595 irreducible k-points. The sums over the Fermi surface are at 300 K, without spin–orbit coupling, averaged over magnetic domains. The plasma frequency is Drude's, unscreened. All electrons are taken to have one mean free path λ, which isn't calculated. Correlations that make electrons heavier are left out.", "These are the figures of the magnetic order that is given, and can change much with that order.", "The remaining notes are on the crystal's structure and ground state.", "r²SCAN can give a metal moments that are too large, or that the real one lacks, and can choose the wrong order.", "r²SCAN's large moments on Mn made several metals' volumes over 5% too large in our tests."], "caution": "The crystal's structure or ground state is in some doubt; see the notes after the results.", "values": {"plasma_frequency_eV": 3.51, "rms_fermi_velocity_1e5_m_per_s": 3.1, "resistivity_times_mean_free_path_1e-16_ohm_m2": 13.2, "lowest_plasma_frequency_eV": 3.43, "highest_plasma_frequency_eV": 3.55, "resistivity_times_mean_free_path_along_best_axis_1e-16_ohm_m2": 12.9, "resistivity_times_mean_free_path_along_worst_axis_1e-16_ohm_m2": 14.0, "spin_polarisation_of_current_percent": 16}, "structure": {"cell": {"a": 5.131, "c": 12.894}, "sites": [["Zr", "6c", 0, 0, 0.3746], ["Mn", "9d", 0.5, 0, 0.5], ["Ir", "3a", 0, 0, 0]], "relaxed_in": "r²SCAN", "starting_structure": "a calculated one from the Alexandria database"}, "ground_state": {"method": "r²SCAN", "program": "dft", "energy_above_hull_meV_per_atom": 0, "magnetic_order": "ferrimagnetic", "kind_of_order_is_decided_in_this_method": false}, "notes_on_the_results": {"notes": ["The plasma frequency is 3.55 eV in the ab plane and 3.43 along c, with a root mean square of 3.51.", "The resistivity times λ is 12.9 × 10⁻¹⁶ Ω m² in the ab plane and 14.0 along c, with a harmonic mean of 13.2.", "The mean plasma frequency is 2.67 eV for the majority spin and 2.27 eV for the minority spin, which add in squares. In these sums the two spins have 0.47 and 0.33 states per eV and atom, with root-mean-square velocities of 3.09 and 3.11 × 10⁵ m/s. With one relaxation time, the current's spin polarisation is 16%, in favour of the majority spin.", "The remaining notes are on the crystal's structure and ground state.", "The magnetic order is undecided, since the lowest states are too close to rank with confidence.", "In its magnetic order, a distortion strains the crystal by up to 1.7%, which is averaged out in the structure that is given."]}, "run_times": {"this_property": ["r²SCAN single point with band energies, 3 runs (6 atoms, 1,024 k-points, spin-polarised): from 21 s (bands at 320 k-points) to 28 s (bands at 595 k-points) on 16 vCPUs (AMD EPYC), summing to 77 s.", "BoltzTraP2, band interpolation and Boltzmann transport, 2 runs (6 atoms, 11 bands): 7 s (205 irreducible k-points) and 7 s (595 irreducible k-points) on 4 vCPUs (AMD EPYC).", "Together these used 21 vCPU-minutes."]}}